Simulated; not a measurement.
{"formula": "Mg3VNi2", "space_group": "Fd-3m", "property": "altermagnetism and spin splitting", "method": {"name": "r²SCAN", "program": "The DFT code and BoltzTraP2 26.3.1", "known_error": "Its classing of a given order agreed with a second analysis for all 137 antiferromagnets in our tests, and r²SCAN overstated the largest splitting by 40% in the one metal that we set against photoemission (Yang et al., arXiv:2405.12575)."}, "notes": ["The remaining notes are on the crystal's structure and ground state.", "r²SCAN can give a metal moments that are too large, or that the real one lacks, and can choose the wrong order."], "structure": {"origin_choice": 2, "cell": {"a": 11.411}, "sites": [["Mg", "48f", 0.4303, 0.125, 0.125], ["V", "16c", 0, 0, 0], ["Ni", "32e", 0.2034, 0.2034, 0.2034]], "relaxed_in": "r²SCAN", "starting_structure": "a guess, made by putting other elements into another crystal's structure, and relaxing or resizing it with learned potentials"}, "values": {"is_altermagnet": true, "largest_spin_moment_within_a_sphere_μB": 1.13, "wave_type": "d", "mean_splitting_in_the_top_1_eV_of_filled_states_eV": 0.051, "mean_splitting_in_the_bottom_1_eV_of_empty_states_eV": 0.073, "largest_splitting_in_those_filled_states_eV": 0.259, "largest_spin_polarisation_of_a_current_percent": 32, "is_clearly_below_other_sorts_of_order": null, "best_other_order_less_best_altermagnet_meV_per_magnetic_atom": 11}, "ground_state": {"method": "r²SCAN", "program": "dft", "energy_above_hull_meV_per_atom": 0, "magnetic_order": "antiferromagnetic"}, "notes_on_the_results": {"notes": ["In the calculated order, spins are opposed in 2/3 of the V–V pairs at 4.03 Å. The real crystal's pattern can be another.", "It is an altermagnet, of d-wave type. No translation or inversion takes one spin's atoms to the other's, but a fourfold screw rotation does. So the two spins' bands are split, with a sign that changes across two surfaces through Γ. Of the orders that were searched, the best that isn't an altermagnet lies 11 meV per V higher. An order that alternates from cell to cell is no altermagnet. For each of the 3 distinct ways to double the cell, the one that is most like this order was also run, with no atom moved from this order's own relaxed structure. The lowest of those, which alternates across the (111) planes, lies 24 meV per V higher. The energy that is given for the best other order counts the lowest of the doubled cells too.", "The splittings leave out spin–orbit coupling, and are between each band and the same band of the other spin at its k-point. A mean splitting is over a mesh of 251 k-points that is skewed to keep off the planes where symmetry allows no splitting. The largest splitting found in the top 1 eV of the filled states is 0.26 eV, between −0.72 and −0.46 eV from the Fermi level, at L. Bands are paired in order of energy, which understates a splitting where they cross. By BoltzTraP2, at 300 K and with one relaxation time for both spins, a current is polarised by up to 32%, one way along [0 1 1] and the other way along [0 1 −1]."]}, "run_times": {"this_property": ["r²SCAN single point with band energies (24 atoms, 6×6×6 k-mesh, bands at 125 k-points, spin-polarised): 99 s on 16 vCPUs (Intel Xeon).", "BoltzTraP2, band interpolation and Boltzmann transport for one spin (24 atoms, 11 bands, 95 irreducible k-points): 2 s on 16 vCPUs (Intel Xeon).", "r²SCAN single point, 4 runs (spin-polarised): from 23 s (24 atoms, 128 k-points) to 2.5 min (48 atoms, 64 k-points) on 16 vCPUs (Intel Xeon), summing to 6.8 min.", "Together these used 2.3 vCPU-hours."]}}